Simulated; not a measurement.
{"formula": "La2Mn3Sb3O14", "space_group": "C2/m", "property": "dielectric response", "method": {"name": "r²SCAN+U (U = 1.7 eV on Mn) finite displacements for the vibrations and the Born charges, by forces and Berry phases, and HSE06 perturbation theory for the electronic permittivity, at 0 K, in its magnetic order and averaged over that order's domains", "program": "dft", "known_error": "In our tests of this method on magnetic insulators in which HSE06 gave a value, most of them with a U, the electronic permittivity was typically 5% from the measured one (12 crystals, whose mean errors reached 10%), and the static one typically 7% (15, many measured at room temperature, whose mean errors reached 21%)."}, "notes": ["Perturbation theory here doesn't take r²SCAN with spin, so the electronic permittivity is HSE06's, on the same structure.", "The indices and the reflectance, at normal incidence, hold well below the gap and above the vibrations, and the polarisability is by Clausius and Mossotti's relation. A single permittivity is a mean over directions, and the single index and the reflectance follow from the mean electronic permittivity. The principal indices are listed lowest first, and the birefringence is their spread.", "Tensors have x along a and y in the plane of a and b, and a Born tensor is that of the atom at its site's listed position, with a row for each direction of the field. An element's sites are numbered in the structure's order.", "The listed frequencies are harmonic, at Γ and transverse, with each degenerate set given once, and a negative one is imaginary. Stability away from Γ wasn't calculated.", "The values leave out spin–orbit coupling.", "The remaining notes are on the crystal's structure and ground state.", "In our tests on oxides of divalent Mn or Ni, the gap in r²SCAN with a U was mostly too narrow, by up to 1.8 eV.", "r²SCAN+U can choose the wrong magnetic order, or give one to a crystal that really has none."], "caution": "Some of these results are doubtful; see the notes after them.", "structure": {"cell": {"a": 12.683, "b": 7.364, "c": 7.272, "beta": 124.67}, "sites": [["La", "2a", 0, 0, 0], ["La", "2c", 0, 0, 0.5], ["Mn", "2b", 0, 0.5, 0], ["Mn", "4f", 0.25, 0.25, 0.5], ["Sb", "2d", 0, 0.5, 0.5], ["Sb", "4e", 0.25, 0.25, 0], ["O", "4i", 0.1452, 0, 0.398], ["O", "4i", 0.1749, 0, 0.9169], ["O", "4i", 0.4321, 0, 0.6849], ["O", "8j", 0.1241, 0.3005, 0.6731], ["O", "8j", 0.1287, 0.2908, 0.076]], "relaxed_in": "r²SCAN+U (U = 1.7 eV on Mn)", "starting_structure": "a calculated one from the Materials Project"}, "values": {"static_permittivity": null, "electronic_permittivity": 4.12, "ionic_permittivity": null, "refractive_index": 2.03, "principal_refractive_indices": [1.994, 2.019, 2.075], "birefringence": 0.08, "reflectance_below_the_gap": 0.116, "electronic_polarisability_Å3_per_formula_unit": 34.0, "static_permittivity_tensor": null, "electronic_permittivity_tensor": [[4.15, 0, -0.11], [0, 3.98, 0], [-0.11, 0, 4.23]], "born_charges_e": [{"site": "La1", "mean": 4.08, "tensor": [[3.96, 0, 0.03], [0, 3.96, 0], [0.22, 0, 4.32]]}, {"site": "La2", "mean": 4.08, "tensor": [[4.52, 0, -0.05], [0, 3.82, 0], [-0.27, 0, 3.9]]}, {"site": "Mn1", "mean": 3.42, "tensor": [[3.22, 0, -0.54], [0, 3.22, 0], [-0.37, 0, 3.81]]}, {"site": "Mn2", "mean": 2.55, "tensor": [[2.48, 0.25, -0.03], [0.07, 2.59, 0.07], [0.11, 0.01, 2.58]]}, {"site": "Sb1", "mean": 5.22, "tensor": [[5.02, 0, -0.27], [0, 5.21, 0], [-0.78, 0, 5.43]]}, {"site": "Sb2", "mean": 4.99, "tensor": [[4.88, 0.16, 0.24], [0.33, 4.89, 0.06], [0.14, 0.15, 5.19]]}, {"site": "O1", "mean": -2.46, "tensor": [[-2.66, 0, 0.18], [0, -2.09, 0], [0.1, 0, -2.63]]}, {"site": "O2", "mean": -2.39, "tensor": [[-2.09, 0, -0.2], [0, -3.08, 0], [-0.21, 0, -1.99]]}, {"site": "O3", "mean": -2.18, "tensor": [[-2.05, 0, 0.8], [0, -1.44, 0], [0.85, 0, -3.04]]}, {"site": "O4", "mean": -2.33, "tensor": [[-1.87, 0.28, -0.29], [0.21, -2.3, 0.39], [-0.23, 0.35, -2.82]]}, {"site": "O5", "mean": -2.12, "tensor": [[-2.6, 0.08, 0.01], [0.17, -2.18, 0], [0.03, 0.01, -1.59]]}], "infrared_active_frequencies_cm-1": [-92, -60, 31, 44, 97, 109, 115, 121, 121, 143, 149, 160, 172, 180, 205, 217, 228, 235, 240, 263, 268, 289, 290, 308, 314, 330, 335, 340, 340, 365, 383, 411, 433, 443, 448, 473, 626, 649, 653, 698, 708, 722], "permittivity_that_each_adds": null, "other_optical_frequencies_cm-1": [132, 194, 207, 278, 281, 297, 315, 341, 354, 382, 387, 441, 471, 505, 515, 521, 597, 606, 733, 770, 774], "highest_polar_longitudinal_frequency_cm-1": 750}, "ground_state": {"method": "r²SCAN+U", "program": "dft", "energy_above_hull_meV_per_atom": 46, "magnetic_order": "ferrimagnetic", "kind_of_order_is_decided_in_this_method": false}, "notes_on_the_results": {"notes": ["The static permittivity is too unsure to count as a result. A vibration at Γ is imaginary, at 92i cm⁻¹, so in r²SCAN+U the crystal would distort, unless zero-point motion or heat holds it. The ions' response holds only at a minimum. Moving the atoms along the vibration at 92i cm⁻¹ would lower the space group to C2. From the electrons and the real vibrations alone, the static permittivity would be 15.1 along b, and from 14.4 to 36.1 in the plane of a and c, with a mean of 21.9. That leaves out a polar vibration that came out imaginary or at zero, so a real crystal's value may be far higher for a field along that vibration's dipole.", "The lowest optical vibration's kinetic energy is 87% Mn, and the highest one's 100% O.", "By site, the lowest vibration's kinetic energy is 86% Mn2.", "Where the gap without exact exchange is narrow or closed, as it is here, HSE06's electronic permittivity can be far off.", "The structure's symmetry forbids piezoelectricity.", "For comparison, the crystal was relaxed again and calculated wholly in PBEsol, with a U of 3.9 eV on Mn. Its volume there is 0.1% smaller, and its space group is P-1. Its gap on the k-mesh is then 1.05 eV. That gives a mean electronic permittivity of 4.87 and no firm static one, with the lowest vibration at 88i cm⁻¹. That relaxation, and any run in PBEsol with phonons or Berry phases, count in this record's times, but not in its values.", "The remaining notes are on the crystal's structure and ground state.", "The magnetic order is undecided, since the lowest states are too close to rank with confidence.", "The gap depends on the order: in r²SCAN+U and on the same k-points, another state, with opposed spins and no net moment, has a gap that is 0.16 eV wider."]}, "run_times": {"this_property": ["r²SCAN+U finite-difference Γ-point phonons with their ground state (22 atoms, 72 k-points, spin-polarised): 40 min on 16 vCPUs (Intel Xeon).", "r²SCAN+U single point with Berry-phase polarisation, 67 runs (22 atoms, 5×5×5 k-mesh, spin-polarised): 48 s to 2.2 min each on 16 vCPUs (Intel Xeon), summing to 90 min.", "HSE06 single point (22 atoms, 3×3×3 k-mesh, spin-polarised): 8.0 min on 16 vCPUs (Intel Xeon).", "HSE06 DFPT permittivity and Born charges with their ground state (22 atoms, 3×3×3 k-mesh, further k-points of its own for the field's response, spin-polarised): 13 min on 32 vCPUs (Intel Xeon).", "PBEsol+U single point, 6 runs (22 atoms, spin-polarised): from 18 s (3×3×3 k-mesh, light settings) to 48 s (36 k-points) on 4 vCPUs (Intel Xeon), summing to 3.5 min.", "PBEsol+U single point (22 atoms, 5×5×5 k-mesh, spin-polarised): 54 s on 16 vCPUs (Intel Xeon).", "PBEsol+U search for the lowest filling of the orbitals, 3 runs (22 atoms, spin-polarised, light settings): from 18 s (2×2×2 k-mesh) to 27 s (12 k-points) on 4 vCPUs (Intel Xeon), summing to 69 s.", "PBEsol+U relaxation, 2 runs (22 atoms, spin-polarised): 14 s (36 k-points, 5 steps) and 81 s (4×4×4 k-mesh, 11 steps) on 16 vCPUs (Intel Xeon).", "PBEsol+U single point with band energies, 3 runs (22 atoms, 5×5×5 k-mesh, spin-polarised): from 49 s (bands at 55 k-points) to 65 s (bands at 114 k-points) on 16 vCPUs (Intel Xeon), summing to 2.8 min.", "PBEsol+U DFPT Γ-point phonons, permittivity and Born charges with their ground state (22 atoms, 108 k-points, further k-points of its own for the field's response, spin-polarised): 22 min on 16 vCPUs (Intel Xeon).", "Together these used 51 vCPU-hours."]}}